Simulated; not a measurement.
{"formula": "Tl2(SeH)Cl", "space_group": "P2_1/m", "property": "refractive index and optical absorption", "method": {"name": "r²SCAN+rVV10 by independent particles, moved to HSE06's gap, without excitons, local fields, phonons or spin–orbit coupling", "program": "dft", "known_error": "In our tests on 54 crystals with direct gaps over 1.2 eV, it missed the refractive index measured below the gap by 3% on average, while Abbe numbers were about a quarter too high, and absorption near the edge was often only half the measured."}, "notes": ["If p, d or f levels of Tl form a band edge, spin–orbit coupling mixes them, which can shrink the spread between polarisations.", "The onsets share the error of HSE06's gap. In our tests on ten halides of Tl or Pb, HSE06 without spin–orbit coupling missed the measured gap by 0.3 eV on average, either way.", "In our tests on five halides of Tl or Pb, HSE06's gap with the coupling was 0.4 to 1.0 eV narrower than the measured one.", "Coordinates of k are in the reciprocal axes of the conventional cell.", "The remaining notes are on the crystal's structure and ground state.", "Without spin–orbit coupling, the gap in r²SCAN+rVV10 of a halide of Tl or Pb is typically about 10% too narrow.", "With spin–orbit coupling a gap in r²SCAN+rVV10 is usually too narrow, so it needn't be nearer the real one than the gap without."], "caution": "Some of these results are doubtful; see the notes after them.", "structure": {"cell": {"a": 6.761, "b": 4.901, "c": 8.496, "beta": 113.43}, "sites": [["Tl", "2e", 0.1316, 0.25, 0.4352], ["Tl", "2e", 0.6888, 0.25, 0.9101], ["H", "2e", 0.6131, 0.25, 0.2036], ["Se", "2e", 0.5574, 0.25, 0.3547], ["Cl", "2e", 0.0729, 0.25, 0.8306]], "relaxed_in": "r²SCAN+rVV10", "starting_structure": "a calculated one from the Alexandria database"}, "values": {"refractive_index_at_long_wavelengths": 2.49, "electronic_permittivity": 6.2, "refractive_index_at_589_nm": 2.82, "refractive_index_at_589_nm_by_polarisation": {"at 4° from c": 2.59, "nearly perpendicular to the bc plane": 2.9, "along b": 2.96}, "birefringence_at_long_wavelengths": 0.189, "birefringence_at_589_nm": 0.363, "abbe_number": null, "onset_of_direct_absorption_at_1_per_μm_eV": 2.18, "onset_above_band_gap_eV": 0.2, "onset_of_direct_absorption_at_10_per_μm_eV": 2.89, "direct_absorption_at_589_nm_per_μm": 0, "efficiency_of_an_ideal_solar_cell_0.5_μm_thick_by_direct_absorption_percent": 16.9}, "ground_state": {"method": "r²SCAN+rVV10", "program": "dft", "energy_above_hull_meV_per_atom": 36, "magnetic_order": "none"}, "notes_on_the_results": {"notes": ["Every transition is moved up by 0.36 eV, which makes the least direct gap 2.14 eV, as in HSE06. The band gap in HSE06 is 1.98 eV, and without phonons nothing is absorbed between the two.", "The transition across r²SCAN+rVV10's least direct gap, at a point near k = (0.26, 0, −0.33), is allowed: its Kane energy 2|p|²/m is 1.24 eV, as a mean over polarisations.", "Some polarisation reaches 1 per μm at 2.15 eV, and at 2.47 eV all of them do, a spread of 0.32 eV. The first polarisation lies at 34° from a and the last at 3° from c, 83° apart.", "Up to 9 eV, the mean ε₂, smoothed by 0.1 eV, has a peak of 8.5 at 5.5 eV.", "The mean index rises by 0.2523 from 656 to 486 nm, for an Abbe number of 7.2, which doesn't count, since the crystal absorbs at or near those wavelengths.", "Sunlight (AM1.5G) offers 15.1 mA/cm² above the band gap of 1.98 eV, of which a film 500 nm thick on a mirror, with no reflection at its front, absorbs 11.0 by direct transitions. With only the radiative loss of a perfect absorber with that gap, a film's efficiency would be 16.9%.", "Spin–orbit coupling, which is left out, narrows the least direct gap by 0.21 eV, and may move the onsets by as much. The absorption at 589 nm could then be much stronger.", "The remaining notes are on the crystal's structure and ground state.", "The crystal's relaxation moved far from the starting structure."]}, "run_times": {"this_property": ["HSE06 single point with band energies (10 atoms, 50 k-points, bands at 11 k-points): 35 s on 16 vCPUs (Intel Xeon).", "r²SCAN+rVV10 single point with independent-particle optics (10 atoms, 72 k-points, 36-point k-mesh for the optics, 98 bands, k·p interpolation between the k-points): 45 s on 4 vCPUs (Intel Xeon).", "r²SCAN+rVV10 single point with independent-particle optics (10 atoms, 72 k-points, 1 k-point for the optics, 19 empty bands): 25 s on 4 vCPUs (Intel Xeon).", "Together these used 14 vCPU-minutes."]}}